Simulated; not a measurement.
{"formula": "SrRh2Ga2B", "space_group": "P4/mmm", "property": "plasma frequency and Fermi velocity", "method": {"name": "r²SCAN", "program": "The DFT code and BoltzTraP2 26.3.1", "known_error": "In our tests on 28 metals, its plasma frequencies missed the measured ones by 13% in the median and were mostly too high, most of all in the magnets Fe and FeSn, at 1.7 and 2.6 times the measured."}, "notes": ["BoltzTraP2 interpolated the bands from 468 irreducible k-points. The sums over the Fermi surface are at 300 K, without spin–orbit coupling. The plasma frequency is Drude's, unscreened. All electrons are taken to have one mean free path λ, which isn't calculated. Correlations that make electrons heavier are left out.", "These are the figures of the magnetic order that is given, and can change much with that order."], "caution": "The crystal's structure or ground state is in some doubt; see the notes after the results.", "structure": {"cell": {"a": 4.165, "c": 5.819}, "sites": [["Sr", "1a", 0, 0, 0], ["Rh", "2e", 0, 0.5, 0.5], ["Ga", "2h", 0.5, 0.5, 0.2326], ["B", "1b", 0, 0, 0.5]], "relaxed_in": "r²SCAN", "starting_structure": "a calculated one from the Alexandria database"}, "values": {"plasma_frequency_eV": 3.4, "rms_fermi_velocity_1e5_m_per_s": 3.77, "resistivity_times_mean_free_path_1e-16_ohm_m2": 19.5, "lowest_plasma_frequency_eV": 3.15, "highest_plasma_frequency_eV": 3.52, "resistivity_times_mean_free_path_along_best_axis_1e-16_ohm_m2": 16.8, "resistivity_times_mean_free_path_along_worst_axis_1e-16_ohm_m2": 29.0, "spin_polarisation_of_current_percent": 14}, "ground_state": {"method": "r²SCAN", "program": "dft", "energy_above_hull_meV_per_atom": 99, "magnetic_order": "ferromagnetic", "kind_of_order_is_decided_in_this_method": false}, "notes_on_the_results": {"notes": ["The plasma frequency is 3.52 eV in the ab plane and 3.15 along c, with a root mean square of 3.40.", "The resistivity times λ is 16.8 × 10⁻¹⁶ Ω m² in the ab plane and 29.0 along c, with a harmonic mean of 19.5.", "The mean plasma frequency is 2.57 eV for the majority spin and 2.23 eV for the minority spin, which add in squares. In these sums the two spins have 0.40 and 0.12 states per eV and atom, with root-mean-square velocities of 3.27 and 5.07 × 10⁵ m/s. With one relaxation time, the current's spin polarisation is 14%, in favour of the majority spin.", "The remaining notes are on the crystal's structure and ground state.", "The magnetic order is undecided, since the lowest states are too close to rank with confidence. DFT often gives a metal weak moments that the real one lacks, so this one's may not be real."]}, "run_times": {"this_property": ["r²SCAN single point with band energies (6 atoms, 864 k-points, bands at 84 k-points, spin-polarised): 25 s on 4 vCPUs (Intel Xeon).", "r²SCAN single point with band energies, 4 runs (6 atoms, 864 k-points, spin-polarised): from 14 s (bands at 189 k-points) to 23 s (bands at 320 k-points) on 16 vCPUs (Intel Xeon), summing to 82 s.", "BoltzTraP2, band interpolation and Boltzmann transport, 3 runs (6 atoms): from 7 s (6 bands, 84 irreducible k-points) to 9 s (8 bands, 468 irreducible k-points) on 4 vCPUs (AMD EPYC), summing to 24 s.", "Together these used 25 vCPU-minutes."]}}